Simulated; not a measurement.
{"formula": "CaV2O6", "space_group": "C2/m", "property": "a calculation that gave no result", "of": "the paramagnet's gap, local moments and mass enhancement, from its d electrons' repulsion", "method": {"name": "DFT+DMFT, starting from the crystal as relaxed in r²SCAN", "program": "Quantum ESPRESSO 7.5", "settings": {"double_counting": "following", "kelvin": 600, "anion_u": true}, "in_general": "Dynamical mean-field theory solves open d shells' density–density repulsion by quantum Monte Carlo, without magnetic order, spin–orbit coupling or correlations between atoms. It starts from DFT, with a fixed U lowering anions' p levels. U is from linear response (±0.5 eV), and J 70% of the atom's. Gaps are mostly within 1 eV of measurement (Fe₂O₃'s is nearly doubled), γ within about threefold. Some Mott insulators stay metallic. Its bands are r²SCAN's, or PBEsol's if that loop fails, lets a d count run away or loses a high spin. In our tests its gaps on r²SCAN's and PBEsol's bands differed by up to about 0.8 eV, either way. On r²SCAN's its γ was lower in 9 of 10 metals, typically by 15%, and so further below measurement in 8. On r²SCAN's bands over a third of the high-spin oxides of Mn, Fe and Co didn't settle, and so got no values. On PBEsol's, the fluoride MnF₂'s gap is 2 to 4 eV too narrow. Quantum ESPRESSO gives the bands and U. TRIQS gives the orbitals and lattice sums, and w2dynamics the Monte Carlo, which TRIQS repeats. Our own scripts run the loop, fit the self-energy, and derive gaps, masses and γ."}, "notes": ["Its times may leave out other runs that it had begun."], "structure": {"cell": {"a": 10.114, "b": 3.636, "c": 7.131, "beta": 103.5}, "sites": [["Ca", "2a", 0, 0, 0], ["V", "4i", 0.2362, 0, 0.6712], ["O", "4i", 0.0902, 0, 0.7284], ["O", "4i", 0.246, 0, 0.3964], ["O", "4i", 0.3601, 0, 0.874]], "relaxed_in": "r²SCAN", "starting_structure": "a calculated one from the Materials Project"}, "notes_on_the_results": {"notes": ["In PBEsol without spin, the d shell of V has under 0.25 states in the nearest 1.5 eV of the filled bands or of the empty ones. That is this method's cut-off, so it finds no open shell to correlate."]}, "run_times": {"this_calculation": ["Quantum ESPRESSO, PBEsol ground state with its orbital projections (9 atoms): 14 s on 16 vCPUs (AMD EPYC)."]}}